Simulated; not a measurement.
{"formula": "Ba2OI2", "space_group": "Ibam", "property": "Seebeck coefficient against doping and temperature", "of": {"carriers": "holes"}, "method": {"name": "Boltzmann equation at a constant relaxation time, on r²SCAN's bands with spin–orbit coupling and without rVV10", "program": "The DFT code and BoltzTraP2 26.3.1", "known_error": "In our only tests with gaps over 1 eV in r²SCAN, on three oxides and TiCoSb, whose gaps reach 2.2 eV, it fell short of all 14 measured coefficients, typically by a third."}, "notes": ["BoltzTraP2 interpolated the bands from 99 k-points that symmetry leaves distinct, and misses further points near the edges by about 2 meV.", "Each mass is that of one parabolic band with as many holes and the same conductivity or Seebeck coefficient.", "The values without an axis are for grains of all orientations side by side.", "While one sign of carrier conducts, the coefficient depends on how the relaxation time changes with energy, and not on its length. The second set of values has scattering in proportion to the density of states, which in doped crystals missed measurements by more, nearly always falling short, and sometimes had the wrong sign.", "Doping only moves the Fermi level in the static crystal's bands, which is crude at 10²¹ per cm³. Phonon drag and polarons are left out, and whether the crystal can be so doped or so heated isn't calculated.", "The remaining notes are on the crystal's structure and ground state.", "The gap in r²SCAN+rVV10 is typically 20 to 30% too narrow, by our tests.", "With spin–orbit coupling a gap in r²SCAN+rVV10 is usually too narrow, so it needn't be nearer the real one than the gap without."], "caution": "Some of these results are doubtful; see the notes after them.", "values": {"net_doping_per_cm3": [1e+18, 1e+19, 1e+20, 1e+21], "seebeck_coefficient_microvolt_per_K": {"300 K": [549, 355, 186, 81], "600 K": [700, 502, 310, 147], "900 K": [765, 567, 371, 185]}, "seebeck_coefficient_with_scattering_by_density_of_states_microvolt_per_K": {"300 K": [453, 258, 82, -21], "600 K": [585, 388, 195, 37], "900 K": [662, 464, 268, 89]}, "seebeck_coefficient_by_axis_microvolt_per_K": {"a": {"300 K": [537, 342, 170, 38], "600 K": [662, 464, 271, 98], "900 K": [730, 532, 336, 152]}, "b": {"300 K": [561, 366, 193, 55], "600 K": [683, 485, 291, 114], "900 K": [741, 542, 345, 156]}, "c": {"300 K": [556, 362, 198, 116], "600 K": [729, 532, 340, 175], "900 K": [788, 590, 393, 203]}}, "conductivity_over_relaxation_time_1e18_per_ohm_m_s": {"300 K": [0.018, 0.18, 1.5, 8.1], "600 K": [0.009, 0.089, 0.85, 6.2], "900 K": [0.0059, 0.058, 0.57, 4.8]}, "conductivity_over_relaxation_time_by_axis_1e18_per_ohm_m_s": {"a": {"300 K": [0.022, 0.22, 1.8, 7.7], "600 K": [0.0089, 0.089, 0.82, 4.9], "900 K": [0.0048, 0.048, 0.47, 3.4]}, "b": {"300 K": [0.0085, 0.084, 0.76, 4.0], "600 K": [0.0041, 0.041, 0.39, 2.6], "900 K": [0.0024, 0.024, 0.23, 1.8]}, "c": {"300 K": [0.024, 0.24, 2.0, 13], "600 K": [0.014, 0.14, 1.3, 11], "900 K": [0.01, 0.1, 1.0, 9.1]}}, "fermi_level_below_the_valence_band_top_eV": {"300 K": [-0.1, -0.04, 0.03, 0.13], "600 K": [-0.29, -0.17, -0.05, 0.09], "900 K": [-0.51, -0.33, -0.15, 0.04]}, "conductivity_mass_in_electron_masses": {"300 K": [1.5, 1.6, 1.8, 3.5], "600 K": [3.1, 3.1, 3.3, 4.5], "900 K": [4.8, 4.8, 4.9, 5.9]}, "seebeck_mass_in_electron_masses": {"300 K": [1.5, 1.6, 1.8, 2.8], "600 K": [2.5, 2.5, 2.6, 3.0], "900 K": [2.7, 2.7, 2.8, 2.8]}, "highest_power_factor_over_relaxation_time_1e10_W_per_m_K2_s": {"300 K": 6.5, "600 K": 13, "900 K": 16}, "doping_at_that_power_factor_per_cm3": {"300 K": 4e+20, "600 K": 8e+20, "900 K": 1e+21}, "seebeck_coefficient_at_that_power_factor_microvolt_per_K": {"300 K": 120, "600 K": 164, "900 K": 185}, "gap_of_these_bands_eV": 3.16}, "structure": {"cell": {"a": 7.445, "b": 14.012, "c": 6.794}, "sites": [["Ba", "8j", 0.174, 0.094, 0], ["O", "4a", 0, 0, 0.25], ["I", "8j", 0.1607, 0.3499, 0]], "relaxed_in": "r²SCAN+rVV10", "starting_structure": "a calculated one from the Materials Project"}, "ground_state": {"method": "r²SCAN+rVV10", "program": "dft", "energy_above_hull_meV_per_atom": 0, "magnetic_order": "none"}, "notes_on_the_results": {"notes": ["The bands have a gap of 3.16 eV, against a gap of 3.28 eV without spin–orbit coupling.", "Within 0.3 eV of their top, the valence bands have maxima at Γ (one valley), at a point near k = (0.62, 0.02, 0) (2 valleys, 0.09 eV lower), at Γ (one valley, 0.21 eV lower) and at a point near k = (0.38, 0.5, 0.18) (4 valleys, 0.22 eV lower). Here k is in the reciprocal axes of the conventional cell. Valleys with a barrier of under 15 meV between them count as one.", "The highest power factor is sought among the dopings of 10¹⁷ to 10²¹ per cm³ that give the coefficient the carriers' own sign, and leave the Fermi level within 0.5 eV of the gap. At 900 K it is still rising at one of those limits."]}, "run_times": {"this_property": ["r²SCAN single point, 2 runs (10 atoms): 13 s (32 k-points) and 23 s (135 k-points) on 4 vCPUs (AMD EPYC).", "r²SCAN single point with band energies, 3 runs (10 atoms, 32 k-points): from 17 s (bands at 11 k-points) to 32 s (bands at 61 k-points) on 4 vCPUs (AMD EPYC), summing to 69 s.", "r²SCAN+SOC single point with band energies, 3 runs (10 atoms, 32 k-points): from 16 s (bands at 30 k-points) to 37 s (bands at 78 k-points) on 16 vCPUs, summing to 71 s.", "BoltzTraP2, band interpolation and Boltzmann transport (10 atoms, 11 bands, 99 irreducible k-points): 4 s on 4 vCPUs (AMD EPYC).", "BoltzTraP2, band interpolation and search for valleys (10 atoms, 11 bands, 99 irreducible k-points): 2 s on 4 vCPUs (AMD EPYC).", "Together these used 26 vCPU-minutes."]}}